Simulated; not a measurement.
{"formula": "CuCr(PO4)2", "space_group": "P2_1/m", "property": "dielectric response", "method": {"name": "PBEsol+U (U = 2.8 eV on Cr and 7 eV on Cu) perturbation theory, at 0 K, in its magnetic order", "program": "dft", "known_error": "In our tests of PBEsol on magnetic insulators, nearly all with a U, the electronic permittivity was typically 17% above the measured one (17 crystals, whose mean errors ran from 5 to 40%), and the static one typically 15% off, mostly too high, and at worst by about 43% (19, many measured at room temperature)."}, "notes": ["The remaining notes are on the crystal's structure and ground state.", "r²SCAN binds monovalent Cu in oxides too weakly against divalent Cu and the metal, by about 0.1 eV for each Cu atom in our test against measurement. So it makes Cu₂O unstable against CuO and Cu, though the real one is stable.", "r²SCAN+U can choose the wrong magnetic order, or give one to a crystal that really has none."], "caution": "Some of these results are doubtful; see the notes after them.", "values": {"static_permittivity": null, "electronic_permittivity": null, "ionic_permittivity": null, "refractive_index": null, "principal_refractive_indices": null, "birefringence": null, "reflectance_below_the_gap": null, "electronic_polarisability_Å3_per_formula_unit": null, "static_permittivity_tensor": null, "electronic_permittivity_tensor": null, "born_charges_e": null, "infrared_active_frequencies_cm-1": null, "permittivity_that_each_adds": null, "other_optical_frequencies_cm-1": null, "highest_polar_longitudinal_frequency_cm-1": null}, "structure": {"cell": {"a": 4.685, "b": 5.635, "c": 9.642, "beta": 90.91}, "sites": [["Cu", "2e", 0.0656, 0.25, 0.2275], ["Cr", "2e", 0.4437, 0.25, 0.7292], ["P", "2e", 0.6113, 0.25, 0.4119], ["P", "2e", 0.881, 0.25, 0.9124], ["O", "2e", 0.197, 0.25, 0.8846], ["O", "2e", 0.2903, 0.25, 0.3916], ["O", "2e", 0.68, 0.25, 0.5664], ["O", "2e", 0.8244, 0.25, 0.0656], ["O", "4f", 0.2815, 0.5409, 0.1641], ["O", "4f", 0.2413, 0.5353, 0.6618]], "relaxed_in": "r²SCAN+U (U = 1 eV on Cr)", "starting_structure": "a calculated one from the Alexandria database"}, "ground_state": {"method": "r²SCAN+U", "program": "dft", "energy_above_hull_meV_per_atom": 53, "magnetic_order": "antiferromagnetic"}, "notes_on_the_results": {"notes": ["In r²SCAN+U the gap is under 0.3 eV, so the crystal was relaxed again in PBEsol+U, with a U of 2.8 eV on Cr and 7 eV on Cu. These results are for that crystal, and the structure that is given is the one from which it began. The new cell is 3.3% larger, and its gap on the k-mesh is 0.22 eV.", "The numbers that follow are only as calculated, and are too unsure to count as results. In PBEsol+U the least direct gap is only 0.21 eV, under our limit of 0.3 eV, below which the response to a field may not be converged.", "The k-mesh may be coarse for the vibrations. It wasn't refined further, since a small error in their forces would change the static permittivity by under 4%.", "Electronic permittivity ε∞, with the ions held: 12.21 along b, and from 7.07 to 9.63 in the plane of a and c, with a mean of 9.64. Well below the gap and above the vibrations, the mean gives a refractive index of 3.104, and the birefringence is 0.834. The least direct gap is only 0.21 eV in PBEsol+U, whose gaps are usually too narrow, so the electronic permittivity and the figures that grow with it may be too large. In our tests r²SCAN's ε∞ was 7% above measurement in GaAs, but 29% in Cu₂O, whose band edge has d states.", "Born charges in e, as means over directions, with their range over an element's sites: Cu +2.64, Cr +4.04, P +2.37 to +5.11, O −2.73 to −0.62.", "Static permittivity, with the ions free and the cell held: 23.1 along b, and from 10.9 to 15.7 in the plane of a and c, with a mean of 16.6. Of the 6.95 that the ions add to the mean permittivity, 1.24 comes from the vibration at 91 cm⁻¹ (kinetic energy 65% O, 23% Cr and 12% P), 0.98 from that at 223 cm⁻¹ (67% O and 25% Cr) and 0.64 from that at 128 cm⁻¹ (75% Cu and 12% O). The polar vibrations' mean frequency, weighted by what each adds and taken over inverse squares, is 166 cm⁻¹.", "Optical vibrations at Γ, without the longitudinal shift, run from 74 to 1132 cm⁻¹, and number 69. The lowest optical vibration's kinetic energy is 39% O, 31% Cu, 15% P and 15% Cr, and the highest one's 64% O and 36% P. With the field that a long polar wave brings, the highest frequency in any direction is 1198 cm⁻¹.", "The remaining notes are on the crystal's structure and ground state.", "The crystal's relaxation moved far from the starting structure.", "The crystal has moments on Cu, which has no U, and in our tests on such compounds so narrow a gap in r²SCAN+U was typically a seventh of HSE06's."]}, "run_times": {"this_property": ["PBEsol+U single point, 8 runs (48 atoms, spin-polarised): from 16 s (20 k-points) to 45 s (84 k-points) on 16 vCPUs (Intel Xeon), summing to 3.9 min.", "PBEsol+U search for the lowest filling of the orbitals (48 atoms, 9 k-points, spin-polarised, light settings): 6.1 min on 4 vCPUs (Intel Xeon).", "PBEsol+U relaxation (48 atoms, 40 k-points, spin-polarised, 9 steps): 87 s on 16 vCPUs (Intel Xeon).", "PBEsol+U single point with band energies, 2 runs (48 atoms, 84 k-points, spin-polarised): 36 s (bands at 26 k-points) and 2.1 min (bands at 89 k-points) on 16 vCPUs (Intel Xeon).", "PBEsol+U DFPT Γ-point phonons, permittivity and Born charges with their ground state (48 atoms, 84 k-points, further k-points of its own for the field's response, spin-polarised): 39 min on 16 vCPUs (Intel Xeon).", "Together these used 13 vCPU-hours."]}}